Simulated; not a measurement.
{"formula": "Cs3RuF7", "space_group": "P4/mbm", "property": "Mössbauer parameters", "of": {"nucleus": "99Ru"}, "method": {"name": "r²SCAN", "program": "dft", "known_error": "In our tests its isomer shifts missed 11 measured ones by 0.06 mm/s on average, of a range of 1.9."}, "notes": ["The parameters are for atoms at rest. Velocities are for the γ ray of 89.4 keV. The coupling is eQVzz, for the excited level's tabulated quadrupole moment Q of +231 mb (Stone, IAEA, INDC(NDS)-0833, 2021).", "The hyperfine field rests on the calculated magnetic order, leaves out its orbital and dipolar parts, which can be as large, and isn't given as a value. In our tests on two oxides, with parallel spins, it was 0.9 and 2.9 times the measured one.", "The isomer shift is against Ru metal, from the density at the nucleus by a straight line that is fitted to the measured shifts of 11 sites. Four of those are complex ions, which we calculated in salts of our own choice. We haven't compared this nucleus's calculated couplings with measured ones.", "The gradients are those of the magnetic state, whose order, uneven filling of the orbitals or slight distortion can give a site a gradient or an asymmetry that the structure's symmetry forbids.", "The gradient at Ru depends on how its open d shell is filled, which spin–orbit coupling, left out here, can change. In our tests on four salts of Fe with nearly degenerate d orbitals, the splittings were mostly 1.6 to 3 times too large.", "The remaining notes are on the crystal's structure and ground state.", "r²SCAN can choose the wrong magnetic order, or give one to a crystal that really has none."], "caution": "The crystal's structure or ground state is in some doubt; see the notes after the results.", "structure": {"cell": {"a": 8.484, "c": 6.255}, "sites": [["Cs", "2a", 0, 0, 0], ["Cs", "4h", 0.1892, 0.6892, 0.5], ["Ru", "2d", 0, 0.5, 0], ["F", "2b", 0, 0, 0.5], ["F", "4g", 0.162, 0.662, 0], ["F", "8k", 0.3866, 0.8866, 0.2159]], "relaxed_in": "r²SCAN", "starting_structure": "a calculated one from the Alexandria database"}, "values": {"sites": {"Ru": {"isomer_shift_mm_per_s": -0.32, "quadrupole_coupling_mm_per_s": 1.99, "Vzz_1e21_V_per_m2": 25.6, "asymmetry": 0.05, "Vzz_axis": "at right angles to c", "contact_hyperfine_field_T": null}}}, "ground_state": {"method": "r²SCAN", "program": "dft", "energy_above_hull_meV_per_atom": 0, "magnetic_order": "ferromagnetic", "kind_of_order_is_decided_in_this_method": false}, "notes_on_the_results": {"notes": ["At Ru the calculation gives a contact hyperfine field of −42.1 T, counted as positive along the crystal's net spin moment.", "By Löwdin's projections, Ru's d orbitals hold 5.88 electrons, and dxy + dx²−y² − (dxz + dyz)/2 − dz² is +0.70, with z along the axis of Vzz. These counts move charge from anions to cations, so they compare only between sites with like neighbours, and to about 0.03 electron. A positive imbalance makes Vzz more positive, but uneven p orbitals, which aren't counted, often outweigh it.", "The remaining notes are on the crystal's structure and ground state.", "The magnetic order is undecided, since the lowest states are too close to rank with confidence.", "The gap depends on the order: in r²SCAN and on the same k-points, another state, with opposed spins and no net moment, has a gap that is 0.06 eV wider.", "Without a U, the gap in r²SCAN of a compound with moments on an open d shell can be several times too narrow.", "The ground state leaves out spin–orbit coupling, which is strong on Ru, and can change or remove the moments, and with them the order and any gap."]}, "run_times": {"this_property": ["r²SCAN single point with electric field gradients (22 atoms, 150 k-points, spin-polarised): 17 s on 16 vCPUs (AMD EPYC).", "r²SCAN single point (22 atoms, 150 k-points, spin-polarised): 31 s on 16 vCPUs (AMD EPYC).", "Together these used 13 vCPU-minutes."]}}